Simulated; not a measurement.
{"step": "CHCHCHC* → CHCHC* + CH*", "face": "Pt(111)", "about": "Part of a network of reactions for the thermal atomic layer deposition of Pt on itself. The slab was cut from the crystal at rev-vdW-DF2's lattice (a = 3.954 Å), and is 6.8 Å thick, with its lowest 50% of atoms held. In rev-vdW-DF2's tests of this slab with Cl, CO and an adatom, a finer k-mesh than the energies' moved an energy of adsorption by up to 0.02 eV (1.5%), a wider cell (where the site was the same) by 0.03 eV (1.7%), and more held layers by 0.04 eV (2.7%), where the percentages are of those energies' mean size.", "method": "Plane-wave PAW DFT in our DFT code. rev-vdW-DF2 made the structures and vibrations, from starts that learned potentials proposed, and r²SCAN+rVV10, optB88-vdW and RPBE are single points on those structures. optB88-vdW is close kin to rev-vdW-DF2, so their agreement shows little, and RPBE has no dispersion, so it binds large fragments too weakly. A star marks what is adsorbed. Each fragment is alone in its cell on a clean face, where a film that grows is crowded and rough. Energies are electronic, with no zero-point energy unless they say so. The slab is Pt76, with its lowest 38 atoms held, in a cell of 1.29 nm² by 22.5 Å, with a dipole correction. Its k-mesh is 2×2 shifted for structures and 3×3 shifted for energies, which are extrapolated from a Gaussian smearing of 0.2 eV. Each energy had a search for lower electronic states. rev-vdW-DF2's also tested for a magnet, and the other methods have spin only where it found one. Wavenumbers are with the slab held still, so by the reduced mass the stretch of a bond to one of its atoms is too low, by up to about half where that atom is much the lighter. Reactants and products are each at their lowest found, and apart, from runs that aren't among those timed here. Atoms count as bonded within 1.22 times the sum of their covalent radii plus 0.1 Å, and hollows of different stacking aren't told apart.", "search": "The learned potential PET-MAD began 18 scans and 40 guesses with the bonds half made, and refined the lowest, which it also tried at 24 other places. Another learned potential climbed from 32 copies of the lowest tops. DFT tried 2 of the lowest paths, and a lower one may exist. Moves between sites and conformers are taken to be faster than the step. One calculator jumped between all these structures, which is the likely cause of any warning on its trajectory's energy.", "known_errors": ["Against 15 barriers of small molecules on Ru, Rh, Ir and NiAl, derived from measurements (three are those of functionals that match molecular beams, one of them RPBE), the mean absolute error was 0.41 eV (46% of the mean size) in rev-vdW-DF2, 0.50 (55%) in r²SCAN+rVV10, 0.35 (39%) in optB88-vdW and 0.16 (18%) in RPBE. On average rev-vdW-DF2 put the 7 from the gas 0.56 eV (77%) too low, the 5 splittings on the surface 0.29 eV (31%) too low and the 3 recombinations 0.28 eV (22%) too high. In rev-vdW-DF2, 29 differences between them of over 0.2 eV (0.87 on average) were 58% off, and 86% had the right sign. So rev-vdW-DF2 missed our pass mark (0.2 eV and 25%, with differences under 50% off and 85% right in sign). RPBE met it. Trends between faces are barely tested. No measured case had a halogen, a precursor or a large ligand, or was on Mo or a silicide.", "A random 162 steps were searched again on PET-MAD alone, about three times as hard and from another seed. In rev-vdW-DF2 its top was over 0.1 eV lower (about 14% of a typical barrier) in 24, and that much higher in 11. Only 10 of the lower ones were converged saddles that lead to the products, and those were at most 0.5 eV lower.", "As a test of the program alone, VASP made r²SCAN+rVV10 single points on the same structures for 1099 steps of smaller fragments without spin. Its barriers differed from our DFT code's by a mean 0.004 eV (0.6% of their mean size), and by at most 0.03."], "outcome": "The top is a saddle that was converged on DFT's forces, with a negative curvature along its mode. DFT relaxations from its two sides gave the structures before and after it. Those could stop at 0.05 eV/Å, so either may be a shelf and no true minimum.", "top_above_the_reactants_eV": {"rev-vdW-DF2": 1.16, "r²SCAN+rVV10": 1.09, "optB88-vdW": 1.35, "RPBE": 1.41, "range": "0.32 eV, 26% of their mean size (0.26 eV without RPBE)"}, "reaction_energy_eV": {"rev-vdW-DF2": -0.14, "r²SCAN+rVV10": -0.37, "optB88-vdW": 0.01, "RPBE": 0.04, "range": "0.41 eV, 293% of their mean size (0.38 eV without RPBE)", "signs": "differ, but only by RPBE's"}, "rates": {"about": "By transition-state theory, at kT/h over the highest in free energy of the top and the two sides, with no tunnelling, diffusion or count of equivalent paths. Where two fragments meet, a constant is per site, and is to be multiplied by both coverages. The adsorbate's atoms vibrate harmonically on a rigid slab, with imaginary modes and those under 50 cm⁻¹ raised to that, which understates the entropy of what is loosely bound.", "°C": [200, 300, 400], "forward": {"rev-vdW-DF2_zero_point_change_to_the_top_eV": -0.09, "rev-vdW-DF2_prefactor_over_the_top_at_300_°C_per_s": "3.2e+12", "log10_rate_constant_per_s": {"rev-vdW-DF2": [1.1, 3.1, 4.5], "r²SCAN+rVV10": [1.8, 3.7, 5.1], "optB88-vdW": [-0.9, 1.5, 3.2], "RPBE": [-1.6, 0.9, 2.7], "range": [3.4, 2.8, 2.4], "range_without_RPBE": [2.7, 2.2, 1.9]}}, "backward": {"rev-vdW-DF2_zero_point_change_to_the_top_eV": -0.03, "rev-vdW-DF2_prefactor_over_the_top_at_300_°C_per_s": "6.9e+12", "log10_rate_constant_per_s": {"rev-vdW-DF2": [-0.8, 1.6, 3.3], "r²SCAN+rVV10": [-2.4, 0.3, 2.2], "optB88-vdW": [-1.1, 1.3, 3.1], "RPBE": [-1.4, 1.1, 2.9], "range": [1.6, 1.3, 1.1], "range_without_RPBE": [1.6, 1.3, 1.1]}}}, "in_rev-vdW-DF2": {"apart": {"CHCHCHC*": "C to 3 Pt; C to 1 Pt (×2)", "CH*": "C to 3 Pt", "CHCHC*": "C to 3 Pt; C to 1 Pt; C to 2 Pt"}, "along_the_path": {"before": {"eV_against_the_top_on_the_structures_mesh": -1.1, "parting_C4–C6_Å": 1.43, "bonded": "C to 3 Pt; C to 1 Pt (×2); C to 2 Pt"}, "top": {"eV_against_the_top_on_the_structures_mesh": 0.0, "parting_C4–C6_Å": 2.03, "bonded": "C to 3 Pt (×2); C to 1 Pt (×2)"}, "after": {"eV_against_the_top_on_the_structures_mesh": -0.62, "parting_C4–C6_Å": 2.73, "bonded": "C to 3 Pt (×2); C to 1 Pt; C to 2 Pt"}}, "at_the_top": {"bonds_to_the_slab_Å": {"C1–Pt(s)": [1.97, 1.99, 2.09], "C2–Pt(s)": [2.25], "C4–Pt(s)": [2.04], "C6–Pt(s)": [2.03, 2.03, 2.11]}, "own_bonds_Å": {"C1–C2": 1.45, "C2–H3": 1.09, "C2–C4": 1.42, "C4–H5": 1.1, "C6–H7": 1.1}, "bader_charge_e": -0.34, "bader_charges_e": {"C1": -0.24, "C2": -0.03, "H3": 0.09, "C4": -0.08, "H5": 0.09, "C6": -0.27, "H7": 0.11}, "work_function_eV": {"clean": 5.95, "with_it": 5.19}, "d_band_centre_of_the_bonded_atoms_when_clean_eV": -2.18, "largest_move_of_a_slab_atom_Å": 0.27, "wavenumbers_cm-1": "424i 263 287 374 424 441 495 514 548 704 723 744 862 899 1026 1109 1187 1291 2981 3040 3055", "structure_Å": "C1 0.00 0.00 1.08; C2 -0.93 0.55 2.05; H3 -0.57 1.15 2.89; C4 -2.28 0.13 2.00; H5 -2.95 0.33 2.84; C6 -2.16 -1.77 1.27; H7 -2.11 -2.08 2.33; Pt(s) -0.54 -1.63 0.06; Pt(s) -0.99 1.50 0.01; Pt(s) 1.73 0.22 0.18; Pt(s) -3.22 -0.27 0.23; Pt(s) -2.91 -3.23 0.08"}}, "run_times": ["a search for a fragment's poses with the learned potential PET-MAD (83 atoms): 523 s on 16 vCPUs (Intel Xeon).", "a search for a step's saddles with the learned potential PET-MAD (83 atoms): 1,155 s on 16 vCPUs (Intel Xeon).", "rev-vdW-DF2 search for a saddle and its ends in our DFT code, with the learned potential PET-MAD choosing the steps (83 atoms): 1,266 s on 16 vCPUs (Intel Xeon).", "rev-vdW-DF2 relaxation of a slab in our DFT code (76 atoms): 85 s on 16 vCPUs (Intel Xeon).", "rev-vdW-DF2 single point on a slab in our DFT code, with a search for lower electronic states, 3 runs (76 to 83 atoms): 46 to 868 s each on 16 vCPUs (AMD EPYC, Intel Xeon).", "r²SCAN+rVV10 single point on a slab in our DFT code, with a search for lower electronic states, 2 runs (76 to 83 atoms): 208 to 277 s each on 16 vCPUs (AMD EPYC).", "optB88-vdW single point on a slab in our DFT code, with a search for lower electronic states, 2 runs (76 to 83 atoms): 71 to 93 s each on 16 vCPUs (AMD EPYC).", "RPBE single point on a slab in our DFT code, with a search for lower electronic states, 2 runs (76 to 83 atoms): 78 to 117 s each on 16 vCPUs (AMD EPYC, Intel Xeon).", "searches for saddles and their ends with a learned potential, and not DFT (83 atoms): 12 s on one shared H100.", "rev-vdW-DF2 force constants of an adsorbate by finite differences in our DFT code, 2 runs (83 atoms): 444 to 656 s each on 16 vCPUs (AMD EPYC)."]}